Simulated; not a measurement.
{"material": "amorphous SiO₂/largely crystalline HfO₂ with an oxide layer of 50% Ga and 50% Mo", "family": "dipole layers between amorphous silica and largely crystalline hafnia", "design": {"dopant": "Ga", "codopant": "Mo", "share": 50}, "added_cations_1e14_per_cm2": {"Ga": 3.63, "Mo": 3.63}, "method": "Learned potentials made this structure. NEP89 quenched the two films, and PET-MAD relaxed them, and then, with every mass set to 25 u, melted the middle of the stack at 5000 K, held it at 3200 K for 4.5 ps, cooled it to 1400 K in 9 ps and then to 100 K, and relaxed it. r²SCAN at 500 eV (PAW, Γ point, dipole correction) then relaxed it for up to 12 steps, towards 0.12 eV/Å. Atoms tagged 0 stayed where the potentials put them, and those tagged 2 moved as one body. The undoped stacks' and crystalline oxides' values were calculated beforehand in the DFT code, with the same PAW files. A threshold shift is the vacuum step of a blank, which is the same stack with a layer of HfO₂, less this stack's.", "check_against_measurements": "This method missed its check: for six elements, differences between mean shifts were 0.32 V off, where 0.25 was allowed and predicting no change gives 0.44. That supports a large change's direction, and not its size. The other quantities are unchecked. No measured shift was compared for Ga. No measured shift was compared for Mo.", "limits": "There is no silicon channel, gate metal or fixed charge, and the layer was put at the interface by hand. The potentials have no explicit long-range electrostatics. PET-MAD's energies favour large dipoles more than r²SCAN's do, so it probably exaggerates differences between layers. The slab's free faces can set its gap. The melt's height is fixed by an assumed volume for each oxide, which the added thickness mostly repeats.", "note": "This is one small glass. Its step scatters from glass to glass by 0.6 to 1.2 V, depending on the layer, so only the mean of many is a prediction. A state's shares are as the DFT code divides it among the atoms, and another division would give other shares.", "zero_of_the_shifts": "The blank only adds HfO₂ to HfO₂, which should shift nothing, yet its vacuum step lies 0.26 ± 0.05 V from that of the stack with no layer, for an unknown cause. So the zero of these shifts is unsure by about that much, and those from the blank were mostly more negative than the measured ones.", "threshold_shift_of_all_cells_V": {"mean": -0.004, "standard_error": 0.075, "cells": 128, "mean_from_the_stack_with_no_layer": 0.261}, "r2SCAN": {"vacuum_step_hafnia_less_silica_eV": -1.872, "slab_gap_eV": 2.845, "highest_filled_state_shares": {"O": 0.95, "Si": 0.02, "Hf": 0.01, "Ga": 0.02, "Mo": 0.0}, "lowest_empty_state_shares": {"O": 0.41, "Si": 0.0, "Hf": 0.1, "Ga": 0.0, "Mo": 0.49}, "threshold_shift_V": 0.313, "largest_force_left_eV_per_angstrom": 0.1, "dopants": {"Ga": {"effective_coordination_number": 3.57, "oxygen_bond_angstrom": 1.829, "share_of_its_oxygens_on_Si": 0.23, "share_of_its_oxygens_on_Hf": 0.54}, "Mo": {"effective_coordination_number": 3.91, "oxygen_bond_angstrom": 1.761, "share_of_its_oxygens_on_Si": 0.06, "share_of_its_oxygens_on_Hf": 0.62}}, "Si_O_Si_bridges": 45, "oxygens_on_one_Si": 6, "O_O_bonds": 0}, "structure_from_the_learned_potentials": {"cell_angstrom": [10.5, 10.5, 30.0], "elements": "O O Si O O O O Si Si O O Si O O O Si O O Si Si Si O O Si O O O Si O O Si Si O O O O O Si Si O O O Si Si O O Si O O Si O O O O O O O O O Si O Si Si O O O O Si Si O O Si O Hf O Hf O Hf Hf O O Hf Hf O O O O Hf O O O O O O O Hf O Hf O Hf O Hf O O Hf O O Hf O O O Hf O Hf O O O O O Hf O O O Hf O O O O Hf Hf O Hf Hf Hf O O O Hf O O O O O Hf O Ga O O O O O Mo O O Mo Mo O O Ga O O O Mo O O O Ga O O Ga", "tags": "01110100010100111001001000001100110001001010111011101010000110101111011111221112112122221122211211111212211122222222111112111212122112122221122211111111111111111111111111", "positions_angstrom": [[2.293, 9.936, 7.345], [8.202, 0.278, 9.73], [6.342, 9.761, 13.603], [2.888, 5.785, 10.705], [10.026, 10.475, 7.55], [7.365, 7.456, 10.335], [7.614, 9.796, 6.241], [3.198, 8.731, 6.75], [0.568, 2.601, 8.818], [3.335, 0.466, 11.075], [9.346, 1.275, 5.453], [4.472, 9.874, 11.37], [1.461, 1.271, 8.826], [9.196, 4.045, 5.585], [8.084, 2.79, 11.865], [6.738, 6.012, 9.891], [1.468, 2.15, 14.941], [6.15, 9.936, 8.397], [1.002, 10.329, 8.244], [8.895, 3.705, 10.765], [3.392, 6.002, 7.627], [3.493, 7.612, 7.903], [10.117, 4.522, 11.48], [0.441, 7.893, 5.95], [5.853, 1.203, 6.435], [0.282, 7.858, 7.592], [1.754, 5.787, 7.693], [6.083, 5.442, 6.892], [7.079, 8.444, 12.91], [5.85, 0.044, 10.801], [0.398, 6.431, 8.402], [9.341, 2.633, 6.374], [7.765, 4.748, 10.13], [3.63, 3.156, 10.816], [2.081, 8.043, 5.678], [0.166, 2.857, 7.276], [4.703, 9.292, 6.269], [2.969, 4.319, 9.918], [6.062, 10.117, 6.78], [10.09, 9.16, 5.369], [1.494, 2.131, 11.99], [6.029, 2.026, 8.896], [4.071, 6.786, 11.246], [9.2, 10.286, 6.145], [0.354, 9.787, 9.713], [1.52, 3.795, 9.405], [9.518, 10.226, 10.538], [9.614, 5.577, 7.806], [9.645, 0.765, 11.79], [3.072, 1.937, 11.79], [9.667, 2.749, 9.678], [6.267, 6.156, 8.335], [3.929, 6.927, 12.874], [4.55, 5.86, 6.426], [4.105, 8.366, 10.793], [10.116, 6.56, 5.438], [7.469, 5.895, 6.119], [5.995, 3.833, 6.896], [8.076, 2.392, 7.354], [6.599, 0.535, 9.486], [4.862, 9.771, 12.929], [9.087, 5.544, 6.23], [8.555, 1.515, 12.779], [3.85, 4.76, 8.596], [9.24, 8.884, 11.431], [0.955, 6.853, 12.429], [5.42, 5.956, 10.854], [10.35, 6.122, 11.516], [6.465, 2.39, 7.378], [8.477, 9.708, 18.603], [0.17, 6.589, 9.966], [8.036, 7.85, 11.762], [4.264, 3.103, 19.637], [8.111, 0.18, 20.432], [4.657, 0.543, 22.622], [8.149, 1.804, 24.2], [9.792, 7.938, 14.494], [0.794, 6.128, 20.574], [2.502, 3.711, 18.624], [6.395, 2.956, 24.629], [7.552, 6.872, 18.962], [4.566, 9.919, 16.595], [9.895, 4.39, 23.098], [9.557, 7.062, 20.699], [4.656, 5.792, 22.616], [9.902, 0.514, 24.575], [1.145, 0.548, 22.617], [4.651, 7.052, 24.198], [1.087, 5.322, 18.71], [3.649, 5.505, 18.458], [9.904, 8.205, 24.627], [8.152, 8.52, 22.814], [4.653, 8.519, 22.809], [0.595, 8.081, 17.184], [9.611, 1.535, 20.074], [4.649, 1.804, 24.2], [4.445, 1.28, 16.324], [4.607, 5.362, 20.289], [6.888, 9.069, 20.92], [3.545, 2.565, 15.12], [6.011, 8.772, 17.63], [1.146, 1.805, 24.199], [2.756, 4.892, 20.966], [1.146, 3.272, 22.808], [1.148, 7.055, 24.194], [2.909, 10.122, 20.952], [1.212, 9.959, 13.366], [2.196, 6.729, 17.664], [6.405, 0.514, 24.572], [4.648, 3.266, 22.806], [2.898, 5.763, 24.56], [9.901, 9.642, 23.101], [8.144, 5.798, 22.617], [2.897, 4.385, 23.095], [8.146, 3.271, 22.81], [1.14, 5.796, 22.614], [3.458, 8.326, 17.653], [2.8, 3.537, 16.767], [6.497, 5.14, 20.968], [10.31, 3.0, 15.876], [9.924, 9.781, 21.051], [2.899, 8.202, 24.626], [4.909, 7.318, 20.202], [4.616, 1.311, 20.368], [1.424, 10.317, 18.628], [6.399, 5.763, 24.574], [10.114, 4.41, 20.872], [6.399, 8.204, 24.631], [3.693, 8.714, 19.603], [6.404, 9.638, 23.103], [8.157, 0.547, 22.619], [0.959, 0.502, 20.486], [7.614, 7.015, 20.961], [6.397, 4.389, 23.1], [10.293, 0.31, 16.353], [9.896, 2.956, 24.627], [2.899, 0.513, 24.568], [8.15, 7.052, 24.202], [2.898, 2.954, 24.626], [9.583, 1.94, 13.974], [2.003, 7.574, 19.688], [1.151, 8.522, 22.804], [9.895, 5.764, 24.57], [2.902, 9.638, 23.101], [4.987, 6.151, 15.418], [0.816, 1.223, 13.41], [8.388, 7.612, 16.482], [5.516, 3.443, 15.151], [0.266, 3.028, 17.836], [6.489, 4.694, 17.543], [3.799, 1.939, 13.232], [7.658, 8.274, 17.884], [6.519, 1.376, 20.438], [10.311, 4.901, 15.517], [3.579, 6.101, 14.483], [1.044, 9.798, 16.936], [7.334, 0.554, 13.276], [2.309, 6.741, 15.592], [0.419, 8.414, 13.224], [8.248, 2.982, 16.177], [1.637, 2.326, 19.997], [5.947, 9.613, 15.159], [6.904, 4.178, 15.972], [8.883, 6.54, 12.175], [4.468, 0.021, 18.862], [2.515, 9.973, 15.946], [9.295, 6.365, 15.126], [7.657, 5.486, 14.974], [3.173, 4.461, 14.129], [10.297, 3.136, 19.596]]}, "structure_after_r2SCAN": {"cell_angstrom": [10.5, 10.5, 30.0], "elements": "O O Si O O O O Si Si O O Si O O O Si O O Si Si Si O O Si O O O Si O O Si Si O O O O O Si Si O O O Si Si O O Si O O Si O O O O O O O O O Si O Si Si O O O O Si Si O O Si O Hf O Hf O Hf Hf O O Hf Hf O O O O Hf O O O O O O O Hf O Hf O Hf O Hf O O Hf O O Hf O O O Hf O Hf O O O O O Hf O O O Hf O O O O Hf Hf O Hf Hf Hf O O O Hf O O O O O Hf O Ga O O O O O Mo O O Mo Mo O O Ga O O O Mo O O O Ga O O Ga", "tags": "01110100010100111001001000001100110001001010111011101010000110101111011111221112112122221122211211111212211122222222111112111212122112122221122211111111111111111111111111", "positions_angstrom": [[2.293, 9.936, 7.345], [8.227, 0.273, 9.715], [6.438, 9.702, 13.564], [2.932, 5.752, 10.715], [10.026, 10.475, 7.55], [7.43, 7.397, 10.31], [7.614, 9.796, 6.241], [3.198, 8.731, 6.75], [0.568, 2.601, 8.818], [3.39, 0.408, 11.036], [9.346, 1.275, 5.453], [4.538, 9.834, 11.364], [1.461, 1.271, 8.826], [9.196, 4.045, 5.585], [8.147, 2.75, 11.89], [6.77, 5.972, 9.877], [1.628, 2.058, 14.909], [6.15, 9.936, 8.397], [1.002, 10.329, 8.244], [8.918, 3.676, 10.774], [3.392, 6.002, 7.627], [3.493, 7.612, 7.903], [10.152, 4.483, 11.478], [0.441, 7.893, 5.95], [5.853, 1.203, 6.435], [0.282, 7.858, 7.592], [1.754, 5.787, 7.693], [6.083, 5.442, 6.892], [7.137, 8.378, 12.872], [5.908, 0.024, 10.806], [0.398, 6.431, 8.402], [9.341, 2.633, 6.374], [7.785, 4.701, 10.126], [3.678, 3.111, 10.756], [2.081, 8.043, 5.678], [0.166, 2.857, 7.276], [4.703, 9.292, 6.269], [2.985, 4.294, 9.911], [6.062, 10.117, 6.78], [10.09, 9.16, 5.369], [1.583, 2.093, 11.974], [6.029, 2.026, 8.896], [4.126, 6.749, 11.232], [9.2, 10.286, 6.145], [0.381, 9.756, 9.692], [1.527, 3.79, 9.408], [9.542, 10.197, 10.511], [9.614, 5.577, 7.806], [9.726, 0.731, 11.755], [3.153, 1.89, 11.737], [9.672, 2.729, 9.674], [6.267, 6.156, 8.335], [4.008, 6.898, 12.86], [4.55, 5.86, 6.426], [4.177, 8.326, 10.78], [10.116, 6.56, 5.438], [7.469, 5.895, 6.119], [5.995, 3.833, 6.896], [8.076, 2.392, 7.354], [6.622, 0.535, 9.478], [4.94, 9.728, 12.924], [9.087, 5.544, 6.23], [8.652, 1.462, 12.767], [3.85, 4.76, 8.596], [9.275, 8.857, 11.393], [1.038, 6.772, 12.41], [5.467, 5.909, 10.854], [10.406, 6.076, 11.51], [6.465, 2.39, 7.378], [8.695, 9.558, 18.54], [0.194, 6.57, 9.969], [8.103, 7.803, 11.727], [4.488, 2.972, 19.585], [8.351, 0.056, 20.344], [4.899, 0.445, 22.575], [8.391, 1.707, 24.154], [9.974, 7.859, 14.494], [1.035, 6.018, 20.531], [2.727, 3.597, 18.555], [6.637, 2.858, 24.583], [7.771, 6.74, 18.936], [4.746, 9.816, 16.574], [10.138, 4.292, 23.052], [9.794, 6.952, 20.666], [4.899, 5.695, 22.57], [10.144, 0.416, 24.528], [1.388, 0.45, 22.57], [4.893, 6.954, 24.151], [1.311, 5.216, 18.675], [3.863, 5.389, 18.414], [10.147, 8.108, 24.581], [8.395, 8.423, 22.768], [4.896, 8.422, 22.762], [0.808, 7.968, 17.176], [9.834, 1.428, 20.03], [4.892, 1.707, 24.154], [4.586, 1.168, 16.268], [4.847, 5.228, 20.222], [7.12, 8.964, 20.886], [3.716, 2.46, 15.049], [6.216, 8.631, 17.568], [1.389, 1.707, 24.153], [3.002, 4.784, 20.926], [1.388, 3.174, 22.761], [1.391, 6.958, 24.148], [3.161, 10.026, 20.905], [1.347, 9.896, 13.308], [2.408, 6.621, 17.627], [6.648, 0.416, 24.526], [4.891, 3.169, 22.759], [3.141, 5.665, 24.513], [10.144, 9.544, 23.054], [8.387, 5.7, 22.571], [3.14, 4.288, 23.049], [8.389, 3.173, 22.763], [1.383, 5.698, 22.568], [3.672, 8.21, 17.627], [3.016, 3.467, 16.699], [6.734, 5.025, 20.93], [10.471, 2.911, 15.835], [10.16, 9.683, 21.0], [3.142, 8.105, 24.579], [5.146, 7.189, 20.146], [4.852, 1.182, 20.316], [1.67, 10.228, 18.579], [6.642, 5.665, 24.527], [10.351, 4.298, 20.84], [6.642, 8.107, 24.584], [3.933, 8.588, 19.566], [6.647, 9.54, 23.057], [8.399, 0.449, 22.572], [1.195, 0.398, 20.432], [7.854, 6.906, 20.917], [6.64, 4.292, 23.054], [10.488, 0.18, 16.32], [10.139, 2.859, 24.581], [3.142, 0.416, 24.521], [8.393, 6.955, 24.155], [3.14, 2.856, 24.579], [9.7, 1.857, 13.959], [2.238, 7.472, 19.677], [1.394, 8.424, 22.757], [10.138, 5.666, 24.523], [3.145, 9.54, 23.054], [5.235, 6.025, 15.304], [0.934, 1.152, 13.379], [8.585, 7.404, 16.451], [5.698, 3.305, 15.076], [0.487, 2.932, 17.787], [6.633, 4.658, 17.428], [3.932, 1.873, 13.152], [7.858, 8.12, 17.828], [6.752, 1.246, 20.392], [10.506, 4.806, 15.467], [3.779, 5.995, 14.439], [1.251, 9.684, 16.9], [7.436, 0.49, 13.253], [2.529, 6.607, 15.581], [0.568, 8.346, 13.208], [8.421, 2.915, 16.162], [1.843, 2.228, 19.948], [6.102, 9.522, 15.127], [7.068, 4.089, 15.884], [8.956, 6.514, 12.18], [4.71, -0.102, 18.805], [2.707, 9.842, 15.886], [9.472, 6.253, 15.047], [7.861, 5.342, 14.842], [3.381, 4.361, 14.056], [10.525, 3.032, 19.549]]}, "run_times": ["melt and quench of 2 cells with the learned potential PET-MAD, 64 runs (170 atoms): 2,516 to 6,238 s each on 4 vCPUs (AMD EPYC, Intel Xeon).", "r²SCAN relaxation, 128 runs (170 atoms): 104 to 777 s each on 16 vCPUs (AMD EPYC, Intel Xeon).", "HSE06 single point, 4 runs (170 atoms): 717 to 987 s each on 16 vCPUs (AMD EPYC, Intel Xeon)."]}